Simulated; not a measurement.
{"formula": "DyPd2Ge", "space_group": "Pnma", "property": "optical response and colour of a metal", "method": {"name": "r²SCAN", "program": "our DFT code", "known_error": "In our tests on 21 metals, its reflectance near 633 nm missed the measured one by 4 percentage points in the median, but by 19 to 28 in copper, TiN and AuAl₂, and in an earlier test by 38 in VN."}, "notes": ["The spectrum is that of independent particles, without local fields or spin–orbit coupling. The free electrons' damping isn't calculated, but taken as 0.1 eV. The transitions between bands are smeared by 0.1 eV, and their lifetimes, which would smooth peaks and dips, are left out.", "A reflectance is a flat surface's at normal incidence, and the colour is that of its mirror reflection in daylight. They and ε are means over polarisations. The film is free-standing and has that mean ε, and the sunlight is AM1.5G. The sphere is far smaller than the wavelength, and a value for a range is a mean over photon energy.", "The 4f electrons of Dy are held in the core, so every transition from or to them is missing.", "The lowest plasmon is taken as the first energy at which ε₁ rises through zero with an ε₂ under 2, or under 5 if that zero is sharp. The strongest peak of energy loss can lie far higher. Over 8 eV ε₁ often grazes zero, so the plasmon can be many eV wide, and another zero could have counted. Its energy hasn't been tested against measurement.", "The remaining notes are on the crystal's structure and ground state.", "Dy is calculated as trivalent, with its 4f electrons held in the core, so their moment and levels are left out. Its PAW file is pslibrary's, regenerated with an added f projector that was set by agreement with VASP."], "values": {"unscreened_plasma_energy_of_free_electrons_eV": 2.37, "least_unscreened_plasma_energy_over_polarisations_eV": 1.95, "polarisation_of_plasmon_and_onset": "along b", "lowest_plasmon_eV": 13.37, "interband_onset_eV": null, "reflectance_percent": {"450 nm": 46, "550 nm": 54, "633 nm": 54, "650 nm": 54}, "permittivity_at_633_nm": {"ε1": 3.2, "ε2": 24}, "interband_ε2": {"0.5 eV": 45, "0.75 eV": 36, "1 eV": 28, "1.25 eV": 27, "1.5 eV": 26, "2 eV": 23, "3 eV": 12, "5 eV": 7.4}, "colour_CIELAB": {"L*": 78, "a*": -2, "b*": 6, "C*": 7}, "sunlight_absorbed_by_an_opaque_piece_percent": 46, "daylight_through_a_10_nm_film_percent": 23, "width_of_hyperbolic_range_eV": 0.0, "absorption_of_a_small_sphere_in_water_um2_per_um3": {"400 to 700 nm": 16, "700 to 1350 nm": 4.8}, "mean_interband_ε2_from_800_to_2500_nm": 31}, "structure": {"cell": {"a": 7.355, "b": 7.065, "c": 5.572}, "sites": [["Dy", "4c", 0.0286, 0.25, 0.1468], ["Pd", "8d", 0.182, 0.0514, 0.5865], ["Ge", "4c", 0.3794, 0.25, 0.8546]], "relaxed_in": "r²SCAN", "starting_structure": "a calculated one from the Materials Project"}, "ground_state": {"method": "r²SCAN", "program": "our DFT code", "energy_above_hull_meV_per_atom": 0, "magnetic_order_without_4f_moments": "none"}, "notes_on_the_results": {"notes": ["The free electrons' plasma energy is 2.37 eV (2.3 along a, 2.8 along b and 1.9 along c). The plasmon is given for light polarised along b, where the crystal conducts best. That polarisation's ε₁ first rises through zero at 0.49 eV, but with an ε₂ of 57 that is too damped to count as a plasmon. The lowest zero that is sharp, or has little loss, is the plasmon at 13.37 eV.", "For light polarised along b, the ε₂ of the transitions between bands is already over 1 at 0.3 eV, the lowest energy that is looked at, so no onset is given. A clear window, in which it stays under 1 just above the plasmon, is looked for only where the plasmon lies under 5 eV.", "At 633 nm, depending on the polarisation, it reflects 59% along a, 52% along b and 52% along c, a contrast of 6 points by the unrounded values.", "The absorption of a small sphere of it in water has no strong, clear peak between 0.5 and 5 eV, but rises to 59 μm² per μm³ by 5 eV. The sphere's plasmon needs ε₁ near −3.5 and a small ε₂.", "From 2.79 eV to 6.63 eV, ε₁ is negative for one polarisation and positive for another, and that is the widest of several such stretches. But to count as hyperbolic it has to be larger in size than ε₂ in both, and no such range is 0.05 eV wide. Within that stretch it comes nearest at 4.00 eV, where ε is −0.72 + 9.7i along a, −2.0 + 8.2i along b and 2.6 + 9.2i along c."]}, "run_times": {"this_property": ["Our DFT code, r²SCAN single point with independent-particle optics (16 atoms, 210 k-points, 105-point k-mesh for the optics, 269 bands, k·p interpolation between the k-points): 4.2 min on 4 vCPUs (AMD EPYC)."]}}